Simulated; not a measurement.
{"formula": "NbCoRh2", "space_group": "P4/mmm", "property": "altermagnetism and spin splitting", "method": {"name": "r²SCAN", "program": "dft", "known_error": "Its classing of a given order agreed with a second analysis for all 137 antiferromagnets in our tests, so it is as sure as the calculated order and structure."}, "notes": ["The remaining notes are on the crystal's structure and ground state.", "r²SCAN puts the magnetic metals Cr, Fe and Co too low in energy beside many of their compounds, so one that has been made can seem unstable, most of all where that element is among its competing phases.", "r²SCAN can give a metal moments that are too large, or that the real one lacks, and can choose the wrong order."], "caution": "The crystal's structure or ground state is in some doubt; see the notes after the results.", "structure": {"cell": {"a": 3.86, "c": 3.725}, "sites": [["Nb", "1a", 0, 0, 0], ["Co", "1c", 0.5, 0.5, 0], ["Rh", "2e", 0, 0.5, 0.5]], "relaxed_in": "r²SCAN", "starting_structure": "a calculated one from the Alexandria database"}, "values": {"is_altermagnet": false, "largest_spin_moment_within_a_sphere_μB": 1.65}, "ground_state": {"method": "r²SCAN", "program": "dft", "energy_above_hull_meV_per_atom": 14, "magnetic_order": "antiferromagnetic", "kind_of_order_is_decided_in_this_method": false}, "notes_on_the_results": {"notes": ["In the calculated order, spins are parallel out to 3.73 Å, and opposed in 1/4 of the Co–Co pairs at 3.86 Å and in 1/4 at 5.36 Å. The real crystal's pattern can be another.", "It isn't an altermagnet, since a translation takes one spin's atoms to the other's, which makes the two spins' bands the same at every k-point. None of the orders that were searched is one.", "The remaining notes are on the crystal's structure and ground state.", "The magnetic order is undecided, since the lowest states are too close to rank with confidence.", "In its magnetic order, a distortion strains the crystal by up to 0.4%, which is averaged out in the structure that is given."]}}